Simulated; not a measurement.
{"formula": "C9H12INO3", "space_group": "P2_1", "property": "electric field gradients and quadrupole couplings", "method": {"name": "r²SCAN+rVV10", "program": "dft", "known_error": "In our tests on 74 crystals, 83 quadrupole couplings of various elements lay typically 10% from the measured ones, and within 25% four times in five, though small ones can be far off."}, "notes": ["The gradients are for atoms at rest. Vzz is the tensor's principal value of largest size. A coupling is the size of eQVzz/h, for the isotope's tabulated quadrupole moment Q (Stone, IAEA, INDC(NDS)-0833, 2021). A site's number counts its element's sites in the structure's order.", "Spin–orbit coupling is left out, which can move the gradients at and beside I. In our tests it moved some heavy elements' by next to nothing, and Bi's in Bi₂Se₃ by over half.", "Our tests had no ²H, and no ¹⁴N in a molecule. Where water or a CH₃, NH₃ or NH₄ group turns, a measured coupling is an average, and can be far smaller.", "The remaining notes are on the crystal's structure and ground state.", "In a crystal of molecules, the gap in r²SCAN+rVV10 was typically 35 to 45% narrower than by G₀W₀ in our tests."], "caution": "Some of these results are doubtful; see the notes after them.", "structure": {"cell": {"a": 6.143, "b": 5.253, "c": 16.278, "beta": 96.08}, "sites": [["C", "2a", 0.0081, 0, 0.1163], ["C", "2a", 0.042, 0.299, 0.2303], ["C", "2a", 0.1242, 0.1891, 0.1621], ["C", "2a", 0.1587, 0.7135, 0.7475], ["C", "2a", 0.1578, 0.5146, 0.2774], ["C", "2a", 0.1922, 0.4206, 0.8606], ["C", "2a", 0.2085, 0.4631, 0.3706], ["C", "2a", 0.2767, 0.5245, 0.7921], ["C", "2a", 0.4252, 0.3209, 0.3897], ["H", "2a", 0.0739, 0.9178, 0.0631], ["H", "2a", 0.0526, 0.6836, 0.2705], ["H", "2a", 0.0794, 0.3461, 0.3925], ["H", "2a", 0.0515, 0.7757, 0.418], ["H", "2a", 0.2275, 0.7979, 0.6951], ["H", "2a", 0.2797, 0.2531, 0.1435], ["H", "2a", 0.2786, 0.6842, 0.4766], ["H", "2a", 0.287, 0.2071, 0.5616], ["H", "2a", 0.3096, 0.4724, 0.6003], ["H", "2a", 0.3005, 0.8469, 0.3902], ["H", "2a", 0.3086, 0.5633, 0.2507], ["H", "2a", 0.433, 0.4643, 0.7738], ["O", "2a", 0.2049, 0.3663, 0.5656], ["O", "2a", 0.4218, 0.9239, 0.5651], ["O", "2a", 0.4353, 0.1053, 0.3565], ["N", "2a", 0.2112, 0.7064, 0.4166], ["I", "2a", 0.371, 0.1385, 0.9307]], "relaxed_in": "r²SCAN+rVV10", "starting_structure": "a measured one from the Crystallography Open Database"}, "values": {"sites": {"C1": {"Vzz_1e21_V_per_m2": 2.77, "asymmetry": 0.18}, "C2": {"Vzz_1e21_V_per_m2": 2.69, "asymmetry": 0.48}, "C3": {"Vzz_1e21_V_per_m2": 2.85, "asymmetry": 0.08}, "C4": {"Vzz_1e21_V_per_m2": 2.74, "asymmetry": 0.13}, "C5": {"Vzz_1e21_V_per_m2": 1.1, "asymmetry": 0.81}, "C6": {"Vzz_1e21_V_per_m2": -3.09, "asymmetry": 0.38}, "C7": {"Vzz_1e21_V_per_m2": 3.23, "asymmetry": 0.22}, "C8": {"Vzz_1e21_V_per_m2": 2.77, "asymmetry": 0.18}, "C9": {"Vzz_1e21_V_per_m2": 3.81, "asymmetry": 0.22}, "H1": {"Vzz_1e21_V_per_m2": 2.85, "asymmetry": 0.07, "isotope": "2H", "quadrupole_coupling_size_MHz": 0.197, "highest_NQR_line_MHz": 0.151}, "H2": {"Vzz_1e21_V_per_m2": 2.64, "asymmetry": 0.04, "isotope": "2H", "quadrupole_coupling_size_MHz": 0.182, "highest_NQR_line_MHz": 0.139}, "H3": {"Vzz_1e21_V_per_m2": 2.64, "asymmetry": 0.06, "isotope": "2H", "quadrupole_coupling_size_MHz": 0.183, "highest_NQR_line_MHz": 0.14}, "H4": {"Vzz_1e21_V_per_m2": 2.15, "asymmetry": 0.04, "isotope": "2H", "quadrupole_coupling_size_MHz": 0.149, "highest_NQR_line_MHz": 0.113}, "H5": {"Vzz_1e21_V_per_m2": 2.83, "asymmetry": 0.06, "isotope": "2H", "quadrupole_coupling_size_MHz": 0.195, "highest_NQR_line_MHz": 0.149}, "H6": {"Vzz_1e21_V_per_m2": 2.83, "asymmetry": 0.07, "isotope": "2H", "quadrupole_coupling_size_MHz": 0.196, "highest_NQR_line_MHz": 0.15}, "H7": {"Vzz_1e21_V_per_m2": 3.0, "asymmetry": 0.03, "isotope": "2H", "quadrupole_coupling_size_MHz": 0.208, "highest_NQR_line_MHz": 0.157}, "H8": {"Vzz_1e21_V_per_m2": 3.35, "asymmetry": 0.14, "isotope": "2H", "quadrupole_coupling_size_MHz": 0.232, "highest_NQR_line_MHz": 0.181}, "H9": {"Vzz_1e21_V_per_m2": 3.32, "asymmetry": 0.12, "isotope": "2H", "quadrupole_coupling_size_MHz": 0.229, "highest_NQR_line_MHz": 0.179}, "H10": {"Vzz_1e21_V_per_m2": 2.45, "asymmetry": 0.06, "isotope": "2H", "quadrupole_coupling_size_MHz": 0.169, "highest_NQR_line_MHz": 0.129}, "H11": {"Vzz_1e21_V_per_m2": 2.7, "asymmetry": 0.04, "isotope": "2H", "quadrupole_coupling_size_MHz": 0.187, "highest_NQR_line_MHz": 0.142}, "H12": {"Vzz_1e21_V_per_m2": 2.86, "asymmetry": 0.05, "isotope": "2H", "quadrupole_coupling_size_MHz": 0.198, "highest_NQR_line_MHz": 0.151}, "O1": {"Vzz_1e21_V_per_m2": -12.7, "asymmetry": 0.79, "isotope": "17O", "quadrupole_coupling_size_MHz": 7.84, "highest_NQR_line_MHz": 2.15}, "O2": {"Vzz_1e21_V_per_m2": -13.2, "asymmetry": 0.47, "isotope": "17O", "quadrupole_coupling_size_MHz": 8.15, "highest_NQR_line_MHz": 2.35}, "O3": {"Vzz_1e21_V_per_m2": -12.5, "asymmetry": 0.6, "isotope": "17O", "quadrupole_coupling_size_MHz": 7.71, "highest_NQR_line_MHz": 2.18}, "N": {"Vzz_1e21_V_per_m2": 2.67, "asymmetry": 0.31, "isotope": "14N", "quadrupole_coupling_size_MHz": 1.32, "highest_NQR_line_MHz": 1.09}, "I": {"Vzz_1e21_V_per_m2": 106, "asymmetry": 0.09, "Vzz_axis": "towards a neighbouring C", "isotope": "127I", "quadrupole_coupling_size_MHz": 1756, "highest_NQR_line_MHz": 526}}}, "ground_state": {"method": "r²SCAN+rVV10", "program": "dft", "energy_above_hull_meV_per_atom": 173, "magnetic_order": "none"}, "notes_on_the_results": {"notes": ["Among the atoms of I, Vzz lies along 2 different directions.", "By Löwdin's projections, I's p orbital along the axis of Vzz holds 1.11 electrons, and the two across it 1.94 each on average. These counts move charge from anions to cations, so they compare only between sites with like neighbours, and to about 0.03 electron. In our tests such counts followed large changes of a gradient, but not always those of about 10%.", "Where the asymmetry is near 1, Vzz's sign and axis say little."]}, "run_times": {"this_property": ["r²SCAN+rVV10 single point with electric field gradients (52 atoms, 80 k-points): 27 s on 16 vCPUs (AMD EPYC).", "r²SCAN+rVV10 single point (52 atoms, 80 k-points): 41 s on 16 vCPUs (AMD EPYC).", "Together these used 18 vCPU-minutes."]}}